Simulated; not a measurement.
{"formula": "ZrPdAuZn", "space_group": "F-43m", "property": "plasma frequency and Fermi velocity", "method": {"name": "r²SCAN", "program": "The DFT code and BoltzTraP2 26.3.1", "known_error": "In our tests on 28 metals, its plasma frequencies missed the measured ones by 13% in the median and were mostly too high, most of all in the magnets Fe and FeSn, at 1.7 and 2.6 times the measured."}, "notes": ["BoltzTraP2 interpolated the bands from 624 irreducible k-points. The sums over the Fermi surface are at 300 K, without spin–orbit coupling. The plasma frequency is Drude's, unscreened. All electrons are taken to have one mean free path λ, which isn't calculated. Correlations that make electrons heavier are left out."], "structure": {"cell": {"a": 6.486}, "sites": [["Zr", "4a", 0, 0, 0], ["Pd", "4c", 0.25, 0.25, 0.25], ["Au", "4d", 0.75, 0.75, 0.75], ["Zn", "4b", 0.5, 0.5, 0.5]], "relaxed_in": "r²SCAN", "starting_structure": "a calculated one from the Open Quantum Materials Database"}, "values": {"plasma_frequency_eV": 5.37, "rms_fermi_velocity_1e5_m_per_s": 5.7, "resistivity_times_mean_free_path_1e-16_ohm_m2": 10.2}, "ground_state": {"method": "r²SCAN", "program": "dft", "energy_above_hull_meV_per_atom": 75, "magnetic_order": "none"}, "notes_on_the_results": {"notes": ["On their own k-mesh, these sums have 0.58 states per eV and atom at the Fermi level."]}, "run_times": {"this_property": ["r²SCAN single point with band energies, 7 runs (4 atoms, 9×9×9 k-mesh): from 13 s (bands at 47 k-points) to 38 s (bands at 320 k-points) on 4 vCPUs (Intel Xeon), summing to 2.9 min.", "BoltzTraP2, band interpolation and Boltzmann transport, 4 runs (4 atoms, 4 bands): from 8 s (47 irreducible k-points) to 15 s (624 irreducible k-points) on 4 vCPUs (AMD EPYC), summing to 42 s.", "Together these used 14 vCPU-minutes."]}}